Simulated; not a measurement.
{"case": "S in place of Si at the interface of NiSi₂(111) on Si(111), type A", "method": "The results below are calculated by density functional theory, and not measured. Each follows the name of its functional. The learned potential PET-MAD relaxed 193 starting structures. From its lowest, undistorted sites and displacements of the best, r²SCAN in our DFT code (PAW, 500 eV, Gaussian smearing of 0.1 eV) relaxed 24 to 0.02 eV/Å on a shifted 3×3 k-mesh, and gave the listed sites' values on 6×6. The slab has a dipole correction. Its two ends are held, at the distance that PET-MAD's relaxation or else the clean cell gave, unless r²SCAN's stress across it was over 0.3 GPa and so reset that. HSE06, also in our DFT code, ran on the whole cell at r²SCAN's structures. Its value is its difference from r²SCAN on 4×4, added to r²SCAN's. Taking that on 3×3 instead moves the energies and shifts that are given by up to 0.02 eV. For 4 of HSE06's sites our DFT code warned that a state with a gap or unpaired electrons might lie lower, which wasn't pursued. Band edges are the bulk crystal's in the same functional, placed in the cell by the potential at its atoms. For the lower density, only each region's lowest site, and any undistorted rival of a distorted one, were relaxed again by r²SCAN in a wider cell, with spin where they had it and values on 3×3. The meshes leave a change of under about 0.03 eV between the densities unresolved. A site has spin only where a moment is given. Nothing has spin–orbit coupling.", "check_against_measurements": "This method failed its check against measurements: r²SCAN missed 14 segregation and partition energies at silicides and germanides by 0.46 eV (root mean square), against 0.28 eV for guessing zero, though nearly all of those rest on one study each and about half weren't at equilibrium. Its shifts at the lowest site missed 22 measured changes in the effective barrier, mostly at unknown densities of dopant, by 0.26 eV, against 0.29 eV for guessing no change, and had the right sign for only 11 of the 15 that were 0.1 eV or more. No measurement tested the segregation energy from the semiconductor's interior, which site is lowest, the barriers themselves, or any value in HSE06 or at the lower density.", "numerical_checks": "In 24 cases at contacts, r²SCAN single points in VASP came within 0.08 eV of our DFT code's for one segregation energy each and any shift, and a finer k-mesh moved those by up to 0.04 eV. A longer search found no lower site for that energy but for a form of Se in Si that only a dense sheet can take. A slab thinner by a fifth moved four dopants' energies at one contact by up to 0.07 eV from the semiconductor's interior and 0.13 eV from the metal's.", "limits": "This is one ordered interface at 0 K, with one dopant atom in each cell. It has no steps, dislocations, vacancies, clusters or second phases, which can dominate a real sample, and nothing tests whether so much of the dopant would dissolve.", "interface": "Calculated figures here are r²SCAN's, unless another method is named. NiSi₂ (fluorite type, space group Fm-3m, with a = 5.39 Å before straining) is laid with its (111) face on Si(111), and its [1 0 −1] direction along the semiconductor's [1 0 −1]. The semiconductor has r²SCAN's own lattice, and the contact is strained to fit it, by +1.1% both along that direction and across it. That leaves it under a mean tension of 2.3 GPa, which a relaxed film lacks. That stress lowers a dopant's energy inside the contact by about 0.07 eV for each 5 Å³ that it adds, and does the opposite for one that shrinks the crystal. The Si ends in a plane of 4 Si. The next plane has 4 Si, and the one over it 4 Ni. The bonds from the semiconductor to the contact, up to 1.2 times the sum of the covalent radii, are 4 Si–Si of 2.34 Å. In type A the two crystals have the same orientation. Each Ni atom at the interface has seven Si neighbours. The slab has 29 Å of the semiconductor under 14 Å of the contact. The contact's far face is held on the strained crystal's sites, and is bare. Hydrogen closes every bond of the semiconductor's far face. The learned potential PET-MAD searched over where each crystal ends and how the two lie, with single atoms of Ni and Si added or removed, and r²SCAN relaxed 3 of its lowest structures. The lowest of those was taken. Short anneals with that potential then found no lower arrangement of the same atoms. The search may have missed a lower structure, and kept only abrupt ones, so any mixing or further reaction of the two crystals is left out. The structure wasn't compared with a measured one.", "definitions": "The segregation energy is that of the cell with S on the lowest site found at the interface, less that with it on the lowest found in one side's interior, both in place of Si. It is negative where the dopant prefers the interface, which reaches from about 4.5 Å under the boundary to 3.4 Å over it. The boundary is the height at which Si, below, meets NiSi₂. The energies in sites count from that lowest site at the interface. Every cell is neutral and has one dopant, so in an interior too the dopants form a sheet. Its carriers can pass to the other side, 1 to 2 nm away, so that reference isn't a bulk crystal's at a set Fermi level. The shift is the doped cell's barrier for electrons less the clean cell's, from the electrostatic potential at the deep atoms of each side, so that it includes any band bending in the first 1 to 2 nm. The barrier for holes changes by as much the other way. A barrier lies between the Fermi level and a band edge of bulk Si, and is negative where the Fermi level is in that band. S was also tried in place of Ni or as an interstitial, with DFT only where the potential put that near the lowest. Sites that replace different atoms are compared at the chemical potentials that the crystals Si and NiSi₂ set.", "warnings": ["Some of these results are doubtful; see the notes after them."], "dopant_density_in_1e14_per_cm2": 1.95, "segregation_energy_eV": {"from the interior of Si": {"r2SCAN": null, "HSE06": null}, "from the interior of NiSi₂": {"r2SCAN": -1.12, "HSE06": -1.21}}, "electron_barrier_shift_eV": {"r2SCAN": -0.27, "HSE06": -0.35}, "lowest_site_at_the_interface": {"relaxed_in": "r2SCAN", "place": "the first atomic layer of NiSi₂", "sort": "in place of Si", "height_over_the_boundary_A": 0.9, "neighbours": "1 Si at 2.19 Å and 3 Ni at 2.41 to 2.42 Å", "replaces_atom": 73}, "partition_energy_eV": {"inside NiSi₂ less inside Si": {"r2SCAN": null, "HSE06": null}}, "barriers_eV": {"r2SCAN": {"clean": {"for electrons": 0.53, "for holes": 0.25}, "doped": {"for electrons": 0.26, "for holes": 0.52}}, "HSE06": {"clean": {"for electrons": 0.71, "for holes": 0.44}, "doped": {"for electrons": 0.36, "for holes": 0.79}}}, "at_a_lower_density_in_r2SCAN": {"dopant_density_in_1e14_per_cm2": 0.49, "segregation_energy_eV": {"from the interior of Si": -1.29, "from the interior of NiSi₂": -1.15}, "electron_barrier_shift_eV": -0.06, "neighbours_at_the_interface": "1 Si at 2.20 Å and 3 Ni at 2.40 Å"}, "sites": [{"relaxed_in": "r2SCAN", "place": "the interior of Si", "sort": "in place of Si", "height_over_the_boundary_A": -14.7, "neighbours": "2 Si at 2.18 to 2.21 Å", "replaces_atom": 36, "an_atom_beside_it_bonds_to_one_beside_its_copy_in_the_next_cell": true, "largest_move_of_another_atom_A": 0.8, "counts_as_the_interface": false, "energy_eV": {"r2SCAN": 0.67, "HSE06": 0.77}, "raises_the_upper_ends_levels_against_the_lowers_by_eV": {"r2SCAN": 0.17}}, {"relaxed_in": "r2SCAN", "place": "the sixth atomic layer of Si", "sort": "in place of Si", "height_over_the_boundary_A": -8.4, "neighbours": "2 Si at 2.18 to 2.21 Å", "replaces_atom": 40, "an_atom_beside_it_bonds_to_one_beside_its_copy_in_the_next_cell": true, "largest_move_of_another_atom_A": 0.8, "counts_as_the_interface": false, "energy_eV": {"r2SCAN": 0.68}, "raises_the_upper_ends_levels_against_the_lowers_by_eV": {"r2SCAN": 0.15}}, {"relaxed_in": "r2SCAN", "place": "the third atomic layer of Si", "sort": "in place of Si", "height_over_the_boundary_A": -4.2, "neighbours": "2 Si at 2.19 to 2.20 Å", "replaces_atom": 70, "an_atom_beside_it_bonds_to_one_beside_its_copy_in_the_next_cell": true, "largest_move_of_another_atom_A": 0.8, "counts_as_the_interface": true, "energy_eV": {"r2SCAN": 0.69, "HSE06": 0.79}, "electron_barrier_shift_eV": {"r2SCAN": null, "HSE06": null}}, {"relaxed_in": "r2SCAN", "place": "the second atomic layer of Si", "sort": "in place of Si", "height_over_the_boundary_A": -2.1, "neighbours": "3 Si at 2.25 to 2.34 Å", "replaces_atom": 71, "largest_move_of_another_atom_A": 1.0, "counts_as_the_interface": true, "energy_eV": {"r2SCAN": 0.44}, "electron_barrier_shift_eV": {"r2SCAN": -0.54}}, {"relaxed_in": "r2SCAN", "place": "the second atomic layer of Si", "sort": "in place of Si", "height_over_the_boundary_A": -2.1, "neighbours": "4 Si at 2.28 to 2.56 Å", "replaces_atom": 71, "counts_as_the_interface": true, "energy_eV": {"r2SCAN": 0.57}, "electron_barrier_shift_eV": {"r2SCAN": -0.54}}, {"relaxed_in": "r2SCAN", "place": "the first atomic layer of Si", "sort": "in place of Si", "height_over_the_boundary_A": -1.3, "neighbours": "4 Si at 2.43 to 2.52 Å", "replaces_atom": 72, "counts_as_the_interface": true, "energy_eV": {"r2SCAN": 0.51}, "electron_barrier_shift_eV": {"r2SCAN": -0.48}}, {"relaxed_in": "r2SCAN", "place": "the first atomic layer of NiSi₂", "sort": "in place of Si", "height_over_the_boundary_A": 0.9, "neighbours": "1 Si at 2.19 Å and 3 Ni at 2.41 to 2.42 Å", "replaces_atom": 73, "counts_as_the_interface": true, "energy_eV": {"r2SCAN": 0.0, "HSE06": 0.0}, "electron_barrier_shift_eV": {"r2SCAN": -0.27, "HSE06": -0.35}}, {"relaxed_in": "r2SCAN", "place": "the interior of NiSi₂", "sort": "in place of Si", "height_over_the_boundary_A": 7.3, "neighbours": "4 Ni at 2.36 to 2.39 Å", "replaces_atom": 92, "counts_as_the_interface": false, "energy_eV": {"r2SCAN": 1.12, "HSE06": 1.21}}, {"relaxed_in": "r2SCAN", "place": "the interior of NiSi₂", "sort": "in place of Si", "height_over_the_boundary_A": 8.8, "neighbours": "4 Ni at 2.33 to 2.41 Å", "replaces_atom": 115, "counts_as_the_interface": false, "energy_eV": {"r2SCAN": 1.18}}], "change_in_an_electrons_potential_energy": {"about": "In r²SCAN, with the dopant on that lowest site: the median over the other atoms in slices of 4 Å, against the deep atoms of Si.", "height_over_the_boundary_A": [-30, -27, -22, -17, -14, -10, -6, -2, 2, 6, 10, 14], "eV": [0.0, 0.0, 0.0, 0.0, 0.0, 0.0, -0.01, -0.01, 0.23, 0.22, 0.27, 0.27]}, "why_null": ["For r²SCAN's segregation energy from Si, HSE06's segregation energy from Si, r²SCAN's partition energy, HSE06's partition energy and a shift in sites: a site's form may exist only in a dense sheet, and no wider cell bore it out."], "structures": {"about": "Cartesian positions in Å, both relaxed in r²SCAN. The doped one has the lowest site at the interface, and began from PET-MAD's relaxed structure. Atoms count from 1.", "cell": [[7.6993, 0.0, 0.0], [-3.8496, 6.6678, 0.0], [0.0, 0.0, 59.6805]], "boundary_z": 38.21, "held_atoms": [1, 2, 8, 9, 15, 16, 22, 23, 29, 30, 31, 32, 117, 119, 120, 125, 127, 128, 133, 135, 136, 141, 143, 144], "clean": ["Si -1.917 3.330 7.995", "Si 0.008 4.442 8.755", "Si 0.009 4.441 11.109", "Si 1.934 5.553 11.896", "Si 1.935 5.552 14.252", "Si -3.840 6.664 15.038", "Si -3.839 6.663 17.395", "Si -3.842 6.665 7.995", "Si 1.932 1.108 8.755", "Si 1.934 1.107 11.109", "Si 3.859 2.219 11.896", "Si 3.860 2.219 14.252", "Si -1.915 3.330 15.038", "Si -1.914 3.330 17.395", "Si 1.932 3.331 7.995", "Si 3.857 4.442 8.754", "Si 3.859 4.441 11.109", "Si -1.916 5.553 11.896", "Si -1.915 5.552 14.252", "Si 0.010 6.664 15.038", "Si 0.011 6.664 17.395", "Si 0.008 6.664 7.995", "Si 5.782 1.108 8.755", "Si 5.784 1.107 11.109", "Si 0.009 2.219 11.896", "Si 0.010 2.218 14.252", "Si 1.935 3.330 15.038", "Si 1.936 3.330 17.395", "H -1.917 3.330 6.500", "H -3.842 6.665 6.500", "H 1.932 3.330 6.500", "H 0.008 6.664 6.500", "Si 1.935 1.107 18.181", "Si 1.936 1.107 20.538", "Si 3.861 2.218 21.324", "Si 3.862 2.218 23.681", "Si -1.913 3.329 24.467", "Si -1.912 3.329 26.825", "Si 0.013 4.441 27.611", "Si 0.014 4.440 29.968", "Si 1.938 5.552 30.753", "Si 0.011 4.441 18.181", "Si 0.012 4.441 20.538", "Si 1.936 5.552 21.324", "Si 1.937 5.552 23.681", "Si -3.837 6.663 24.467", "Si -3.837 6.663 26.825", "Si 1.937 1.107 27.610", "Si 1.939 1.106 29.968", "Si 3.863 2.218 30.753", "Si 5.785 1.107 18.181", "Si 5.786 1.107 20.538", "Si 0.011 2.218 21.324", "Si 0.012 2.218 23.681", "Si 1.937 3.329 24.467", "Si 1.938 3.329 26.825", "Si 3.862 4.441 27.610", "Si 3.863 4.440 29.968", "Si -1.912 5.552 30.753", "Si 3.860 4.441 18.181", "Si 3.861 4.441 20.538", "Si -1.914 5.552 21.324", "Si -1.912 5.552 23.681", "Si 0.012 6.663 24.467", "Si 0.013 6.663 26.825", "Si 5.787 1.107 27.610", "Si 5.788 1.106 29.968", "Si 0.013 2.218 30.753", "Si 1.939 5.551 33.111", "Si -3.836 6.663 33.896", "Si -3.832 6.661 36.256", "Si 1.942 1.105 37.035", "Si 1.973 1.087 39.379", "Si 3.864 2.217 33.111", "Si -1.912 3.329 33.896", "Si -1.907 3.327 36.256", "Si 0.017 4.439 37.035", "Si 0.048 4.421 39.379", "Si -1.911 5.551 33.111", "Si 0.013 6.663 33.896", "Si 0.018 6.661 36.256", "Si 5.791 1.105 37.035", "Si 5.822 1.087 39.379", "Si 0.014 2.218 33.111", "Si 1.938 3.329 33.896", "Si 1.943 3.327 36.256", "Si 3.866 4.439 37.035", "Ni -1.877 5.532 40.201", "Si -1.860 5.523 42.435", "Si 1.974 3.309 40.756", "Ni -3.786 6.634 43.185", "Si -3.802 6.644 45.497", "Si 0.060 4.414 43.909", "Ni 0.047 2.198 40.202", "Si 0.064 2.189 42.435", "Si 0.049 6.643 40.756", "Ni -1.861 3.300 43.185", "Si -1.877 3.310 45.497", "Si 1.985 1.080 43.909", "Ni 1.972 5.532 40.202", "Si 1.989 5.523 42.435", "Si -1.876 3.309 40.756", "Ni 0.064 6.634 43.185", "Si 0.048 6.644 45.497", "Si 3.910 4.414 43.909", "Ni 3.897 2.198 40.201", "Si 3.914 2.189 42.435", "Si -3.801 6.642 40.756", "Ni 1.989 3.301 43.185", "Si 1.973 3.310 45.497", "Si 5.835 1.080 43.909", "Si 3.898 4.421 39.379", "Ni 5.818 1.090 46.246", "Si 5.796 1.103 48.575", "Si -1.885 5.537 47.013", "Ni 3.867 2.217 49.332", "Si 3.862 2.220 51.662", "Si -3.835 6.663 50.129", "Ni 1.937 3.331 52.422", "Si 5.787 1.108 53.181", "Ni 3.893 4.424 46.246", "Si 3.871 4.437 48.575", "Si 0.040 2.203 47.013", "Ni 1.942 5.551 49.332", "Si 1.937 5.554 51.662", "Si -1.910 3.330 50.129", "Ni 0.012 6.665 52.422", "Si 3.862 4.442 53.181", "Ni 1.968 1.090 46.246", "Si 1.947 1.103 48.575", "Si 1.964 5.537 47.013", "Ni 0.017 2.217 49.332", "Si 0.013 2.220 51.662", "Si 0.015 6.663 50.129", "Ni -1.912 3.331 52.422", "Si 1.937 1.108 53.181", "Ni 0.044 4.424 46.246", "Si 0.022 4.437 48.575", "Si 3.889 2.203 47.013", "Ni -1.908 5.551 49.332", "Si -1.912 5.554 51.662", "Si 1.940 3.330 50.129", "Ni -3.837 6.665 52.422", "Si 0.012 4.442 53.181"], "doped": ["Si -1.917 3.330 7.916", "Si 0.008 4.442 8.676", "Si 0.013 4.439 11.032", "Si 1.939 5.550 11.820", "Si 1.943 5.548 14.178", "Si -3.831 6.659 14.965", "Si -3.827 6.657 17.324", "Si -3.842 6.665 7.916", "Si 1.932 1.108 8.675", "Si 1.938 1.105 11.031", "Si 3.863 2.216 11.820", "Si 3.868 2.214 14.178", "Si -1.907 3.325 14.965", "Si -1.902 3.323 17.324", "Si 1.932 3.331 7.916", "Si 3.857 4.442 8.675", "Si 3.863 4.439 11.031", "Si -1.911 5.550 11.820", "Si -1.907 5.548 14.178", "Si 0.018 6.659 14.965", "Si 0.023 6.657 17.324", "Si 0.008 6.664 7.916", "Si 5.782 1.108 8.676", "Si 5.788 1.105 11.032", "Si 0.014 2.216 11.820", "Si 0.018 2.214 14.178", "Si 1.943 3.325 14.965", "Si 1.947 3.323 17.324", "H -1.917 3.330 6.421", "H -3.842 6.665 6.421", "H 1.932 3.330 6.421", "H 0.008 6.664 6.421", "Si 1.948 1.100 18.111", "Si 1.952 1.098 20.469", "Si 3.877 2.209 21.257", "Si 3.881 2.207 23.616", "Si -1.893 3.318 24.400", "Si -1.889 3.316 26.758", "Si 0.035 4.426 27.548", "Si 0.038 4.423 29.906", "Si 1.966 5.536 30.680", "Si 0.023 4.434 18.111", "Si 0.027 4.432 20.470", "Si 1.952 5.543 21.259", "Si 1.956 5.541 23.618", "Si -3.817 6.652 24.404", "Si -3.813 6.650 26.764", "Si 1.961 1.094 27.555", "Si 1.965 1.091 29.916", "Si 3.892 2.203 30.700", "Si 5.797 1.100 18.111", "Si 5.802 1.098 20.470", "Si 0.028 2.209 21.257", "Si 0.032 2.207 23.615", "Si 1.957 3.318 24.404", "Si 1.961 3.315 26.764", "Si 3.887 4.426 27.547", "Si 3.893 4.424 29.905", "Si -1.884 5.534 30.700", "Si 3.872 4.434 18.112", "Si 3.877 4.432 20.470", "Si -1.898 5.544 21.257", "Si -1.893 5.541 23.616", "Si 0.031 6.652 24.405", "Si 0.035 6.650 26.764", "Si 5.811 1.095 27.548", "Si 5.815 1.094 29.906", "Si 0.039 2.203 30.702", "Si 1.971 5.533 33.033", "Si -3.810 6.640 33.834", "Si -3.827 6.628 36.195", "Si 1.975 1.087 36.859", "S 1.987 1.079 39.045", "Si 3.898 2.202 33.061", "Si -1.880 3.312 33.864", "Si -1.876 3.310 36.232", "Si 0.046 4.421 37.023", "Si 0.081 4.421 39.377", "Si -1.879 5.530 33.061", "Si 0.053 6.641 33.832", "Si 0.077 6.629 36.191", "Si 5.824 1.090 37.023", "Si 5.840 1.060 39.377", "Si 0.041 2.202 33.063", "Si 1.971 3.318 33.835", "Si 1.973 3.341 36.195", "Si 3.901 4.420 37.027", "Ni -1.859 5.582 40.138", "Si -1.860 5.568 42.391", "Si 1.991 3.348 40.865", "Ni -3.797 6.628 43.227", "Si -3.811 6.645 45.522", "Si 0.048 4.405 43.910", "Ni 0.123 2.156 40.132", "Si 0.104 2.167 42.384", "Si 0.108 6.610 40.859", "Ni -1.856 3.299 43.041", "Si -1.880 3.312 45.432", "Si 1.990 1.079 43.921", "Ni 1.992 5.522 40.234", "Si 1.989 5.524 42.476", "Si -1.853 3.296 40.628", "Ni 0.077 6.628 43.225", "Si 0.047 6.645 45.520", "Si 3.931 4.403 43.911", "Ni 3.863 2.158 40.137", "Si 3.876 2.168 42.391", "Si -3.824 6.611 40.865", "Ni 1.989 3.315 43.226", "Si 1.968 3.318 45.522", "Si 5.838 1.097 43.911", "Si 3.902 4.419 39.384", "Ni 5.812 1.110 46.243", "Si 5.792 1.113 48.575", "Si -1.887 5.540 47.017", "Ni 3.863 2.218 49.336", "Si 3.862 2.220 51.662", "Si -3.837 6.663 50.131", "Ni 1.937 3.331 52.422", "Si 5.787 1.108 53.181", "Ni 3.905 4.417 46.245", "Si 3.874 4.435 48.573", "Si 0.037 2.205 47.017", "Ni 1.941 5.552 49.315", "Si 1.937 5.554 51.662", "Si -1.910 3.330 50.131", "Ni 0.012 6.665 52.422", "Si 3.862 4.442 53.181", "Ni 1.965 1.093 46.248", "Si 1.942 1.106 48.581", "Si 1.963 5.539 46.996", "Ni 0.017 2.217 49.336", "Si 0.013 2.220 51.662", "Si 0.015 6.664 50.131", "Ni -1.912 3.331 52.422", "Si 1.937 1.108 53.181", "Ni 0.024 4.419 46.243", "Si 0.011 4.436 48.575", "Si 3.887 2.205 47.017", "Ni -1.910 5.554 49.336", "Si -1.912 5.554 51.662", "Si 1.939 3.332 50.131", "Ni -3.837 6.665 52.422", "Si 0.012 4.442 53.181"]}, "notes_on_the_results": {"warnings": ["On some of the other sites r²SCAN's Fermi level reaches a band edge, which limits their shifts.", "On one or more of the main sites, an atom beside S bonds to one beside its copy in the next cell. A lone dopant may not be able to take that form, so any values at the lower density are the better guide."]}, "run_times": ["r²SCAN relaxation in our DFT code, 30 runs (144 to 145 atoms): 119 to 375 s each on 16 vCPUs (AMD EPYC, Intel Xeon).", "search of the dopant's sites with the learned potential PET-MAD (144 atoms): 484 s on 16 vCPUs (AMD EPYC).", "r²SCAN single point in our DFT code, 24 runs (2 to 144 atoms): 3 to 421 s each on 16 vCPUs (AMD EPYC).", "HSE06 single point in our DFT code, 10 runs (144 atoms): 204 to 375 s each on 32 vCPUs (AMD EPYC).", "r²SCAN relaxation in our DFT code, 4 runs (576 atoms): 435 to 1,130 s each on 60 vCPUs (AMD EPYC, Intel Xeon).", "r²SCAN single point in our DFT code, 4 runs (576 atoms): 698 to 1,110 s each on 60 vCPUs (AMD EPYC, Intel Xeon).", "r²SCAN band edges of a bulk crystal in our DFT code, 2 runs (2 atoms): 5 s each on 16 vCPUs (AMD EPYC).", "HSE06 band edges of a bulk crystal in our DFT code (2 atoms): 7 s on 16 vCPUs (AMD EPYC)."]}